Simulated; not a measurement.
{"formula": "AgSiF5", "space_group": "C2/c", "property": "electronic permittivity and Born charges", "method": {"name": "HSE06 perturbation theory, with the ions held, on the structure from r²SCAN", "program": "dft", "known_error": "In our tests of HSE06 on 19 crystals without moments, the electronic permittivity was typically 2% from the measured one, and at worst 35% too low."}, "notes": ["The indices and the reflectance, at normal incidence, hold well below the gap and above the vibrations, and the polarisability is by Clausius and Mossotti's relation. A single permittivity is a mean over directions, and the single index and the reflectance follow from the mean electronic permittivity. The principal indices are listed lowest first, and the birefringence is their spread.", "Tensors have x along a and y in the plane of a and b, and a Born tensor is that of the atom at its site's listed position, with a row for each direction of the field. An element's sites are numbered in the structure's order.", "The structure's stability wasn't tested in HSE06.", "The remaining notes are on the crystal's structure and ground state.", "r²SCAN puts Cu's and Ag's filled d levels too high, so such a compound's gap is typically 1 to 2 eV too narrow, and can close."], "structure": {"cell": {"a": 8.318, "b": 9.614, "c": 6.024, "beta": 126.26}, "sites": [["Ag", "4e", 0, 0.1259, 0.25], ["Si", "4c", 0.25, 0.25, 0], ["F", "4e", 0, 0.6926, 0.25], ["F", "8f", 0.1702, 0.095, 0.0164], ["F", "8f", 0.236, 0.3051, 0.2495]], "relaxed_in": "r²SCAN", "starting_structure": "a calculated one from the Alexandria database"}, "values": {"electronic_permittivity": 2.0, "refractive_index": 1.42, "principal_refractive_indices": [1.4, 1.417, 1.429], "birefringence": 0.029, "reflectance_below_the_gap": 0.03, "electronic_polarisability_Å3_per_formula_unit": 5.81, "electronic_permittivity_tensor": [[2.02, 0, -0.01], [0, 1.96, 0], [-0.01, 0, 2.03]], "born_charges_e": [{"site": "Ag", "mean": 1.37, "tensor": [[1.37, 0, -0.12], [0, 1.33, 0], [-0.11, 0, 1.41]]}, {"site": "Si", "mean": 3.64, "tensor": [[3.84, 0.23, 0.26], [0.36, 3.25, 0.06], [0.19, 0.03, 3.81]]}, {"site": "F1", "mean": -1.07, "tensor": [[-1.27, 0, -0.68], [0, -0.62, 0], [-0.67, 0, -1.32]]}, {"site": "F2", "mean": -0.98, "tensor": [[-0.97, -0.32, 0.08], [-0.28, -1.22, -0.07], [0.08, -0.12, -0.76]]}, {"site": "F3", "mean": -0.98, "tensor": [[-1.0, -0.08, 0.19], [-0.1, -0.76, -0.21], [0.22, -0.21, -1.19]]}]}, "ground_state": {"method": "r²SCAN", "program": "dft", "energy_above_hull_meV_per_atom": 20, "magnetic_order": "none"}, "run_times": {"this_property": ["HSE06 single point (14 atoms, 16 k-points): 5 s on 16 vCPUs (AMD EPYC).", "HSE06 DFPT permittivity and Born charges with their ground state (14 atoms, 16 k-points, further k-points of its own for the field's response): 28 s on 16 vCPUs (AMD EPYC).", "Together these used 8.8 vCPU-minutes."]}}